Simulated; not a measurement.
{"formula": "PdC10N2H10Cl2", "space_group": "P-1", "property": "Bader charges", "method": {"name": "r²SCAN+rVV10, with Bader's analysis of the density", "program": "our DFT code", "known_error": "In our tests on over 100 crystals, our DFT code's and VASP's mean charges of an element differed by 0.01 e in the median, and by about 0.3 e at most, in perchlorates, where our DFT code's match a calculation with all the electrons."}, "notes": ["Sites are numbered by element in the order of the structure's list, and are given only where an element's atoms differ by 0.05 e or more.", "A Bader charge is not an oxidation state: in a salt it's usually smaller, and in an alloy it also counts how the atoms share the space.", "Our own script averages the atoms' charges, and gives any maximum of the density on a bond between two like atoms of a non-metal or metalloid to those atoms.", "The remaining notes are on the crystal's structure and ground state.", "In a crystal of molecules, the gap in r²SCAN+rVV10 was typically 35 to 45% narrower than by G₀W₀ in our tests."], "values": {"mean_charges_e": {"N": -1.28, "H": 0.1, "Pd": 0.75, "C": 0.19, "Cl": -0.57}, "charges_of_unlike_sites_e": {"C1": 0.51, "C2": -0.01, "C3": -0.01, "C4": -0.03, "C5": 0.5}, "mean_basin_volumes_Å3": {"N": 12.0, "H": 6.0, "Pd": 18.1, "C": 10.5, "Cl": 31.7}}, "structure": {"cell": {"a": 5.39, "b": 6.747, "c": 7.57, "alpha": 81.91, "beta": 85.27, "gamma": 91.52}, "sites": [["N", "2i", 0.2462, 0.8575, 0.8508], ["H", "2i", 0.0555, 0.9221, 0.6263], ["H", "2i", 0.2241, 0.3872, 0.1124], ["H", "2i", 0.2696, 0.3945, 0.4383], ["H", "2i", 0.3564, 0.7613, 0.4298], ["H", "2i", 0.457, 0.7784, 0.0643], ["Pd", "1a", 0, 0, 0], ["C", "2i", 0.2179, 0.8512, 0.677], ["C", "2i", 0.3795, 0.3197, 0.1768], ["C", "2i", 0.3875, 0.7616, 0.5694], ["C", "2i", 0.4069, 0.3251, 0.3566], ["C", "2i", 0.4435, 0.7726, 0.9233], ["Cl", "2i", 0.0512, 0.2823, 0.7852]], "relaxed_in": "r²SCAN+rVV10", "starting_structure": "a measured one from the Crystallography Open Database"}, "ground_state": {"method": "r²SCAN+rVV10", "program": "our DFT code", "energy_above_hull_meV_per_atom": 235, "magnetic_order": "none"}, "run_times": {"this_property": ["Our DFT code, r²SCAN+rVV10 single point with Bader charges (25 atoms, 150 k-points): 17 s on 16 vCPUs (AMD EPYC)."]}}